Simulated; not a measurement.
{"formula": "C12H18", "space_group": "R-3", "property": "spin–orbit splittings at the band edges", "method": {"name": "r²SCAN with spin–orbit coupling", "program": "dft", "known_error": "In our tests on 11 semiconductors with no atom heavier than tellurium, r²SCAN's split-off energies were typically 5% under the measured ones (in Carrier and Wei, arXiv:cond-mat/0403409), while its gaps are usually too narrow, and its spin splittings have had only one test against measurement (Sakano et al., arXiv:1205.3005)."}, "notes": ["The bands, and so the gap, were made self-consistent with spin–orbit coupling, with no atom moved.", "The crystal has an inversion, which with time reversal keeps every level twofold, so no band's spins are split.", "Coordinates of k are in the reciprocal axes of the conventional cell.", "The remaining notes are on the crystal's structure and ground state.", "A measured crystal that otherwise matches it is reported with a distortion to a lower symmetry, which the calculated one lacks.", "In a crystal of molecules, the gap in r²SCAN+rVV10 was typically 35 to 45% narrower than by G₀W₀ in our tests."], "values": {"r²SCAN_gap_without_the_coupling_eV": 4.19, "r²SCAN_gap_with_the_coupling_eV": 4.19, "valence_top_at": "Γ", "conduction_bottom_at": "zone-boundary point k = (0.5, 0, 0.5)", "valence_spin_splitting_meV": 0, "valence_spin_splitting_coefficient_α_eV_Å": 0, "conduction_spin_splitting_meV": 0, "conduction_spin_splitting_coefficient_α_eV_Å": 0}, "structure": {"cell": {"a": 8.665, "c": 10.514}, "sites": [["C", "18f", 0.0483, 0.4664, 0.3242], ["C", "18f", 0.0645, 0.8803, 0.001], ["H", "18f", 0.0365, 0.7417, 0.3921], ["H", "18f", 0.0454, 0.2217, 0.7514], ["H", "18f", 0.0745, 0.858, 0.6059]], "relaxed_in": "r²SCAN+rVV10", "starting_structure": "a measured one, of the deuterated compound, from the Crystallography Open Database"}, "ground_state": {"method": "r²SCAN+rVV10", "program": "dft", "energy_above_hull_meV_per_atom": 65, "magnetic_order": "none"}, "notes_on_the_results": {"notes": ["Without the coupling, neither edge is a threefold level that lies clear of the other bands, so no split-off energy is given.", "The remaining notes are on the crystal's structure and ground state.", "The crystal's relaxation began in space group P-1 with 30 atoms in the primitive cell, and ended within 0.03 Å of the higher symmetry of space group R-3."]}, "run_times": {"this_property": ["r²SCAN single point, 2 runs (30 atoms): 7 s (48 k-points) and 12 s (180 k-points) on 16 vCPUs (Intel Xeon).", "r²SCAN single point with band energies, 3 runs (30 atoms, 48 k-points): from 3 s (bands at 45 k-points) to 18 s (bands at 103 k-points) on 16 vCPUs, summing to 33 s.", "r²SCAN+SOC single point with band energies (30 atoms, 48 k-points, with a search for the band edges over many further k-points): 17 s on 16 vCPUs (Intel Xeon).", "Together these used 18 vCPU-minutes."]}}